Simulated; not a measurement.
{"formula": "Pu3PN3", "space_group": "R-3", "property": "band gap", "method": {"name": "HSE06, without phonons or spin–orbit coupling", "program": "dft", "known_error": "We have no test on such magnets, and in our tests on four magnetic dioxides of actinides HSE06 missed the measured gap by 0.3 eV on average."}, "notes": ["Spin–orbit coupling, which is left out, splits the 5f bands of plutonium, and may change this gap markedly.", "HSE06 with spin–orbit coupling isn't set up here for magnets.", "The remaining notes are on the crystal's structure and ground state.", "A partly filled 5f shell has several states in r²SCAN, and a calculation can end in one that is up to 0.1 eV per atom above the lowest, with another gap and another ranking of the magnetic orders.", "r²SCAN puts the filled 5f levels of plutonium too high and the empty ones too low, so the real gap may be much wider than r²SCAN's. Spin–orbit coupling, which is left out, splits the 5f bands of plutonium, and may change the band gap markedly.", "r²SCAN can choose the wrong magnetic order, or give one to a crystal that really has none."], "caution": "The crystal's structure or ground state is in some doubt; see the notes after the results.", "values": {"band_gap_eV": 0.78, "gap_type": "direct", "valence_top_at": "Γ", "conduction_bottom_at": "Γ", "least_direct_gap_eV": 0.78, "band_gap_with_spin_orbit_eV": null}, "structure": {"cell": {"a": 6.659, "c": 19.985}, "sites": [["Pu", "18f", 0.0037, 0.3526, 0.4027], ["P", "6c", 0, 0, 0.1663], ["N", "18f", 0.0068, 0.3235, 0.6237]], "relaxed_in": "r²SCAN", "starting_structure": "a calculated one from the Alexandria database"}, "ground_state": {"method": "r²SCAN", "program": "dft", "energy_above_hull_meV_per_atom": 65, "band_gap_eV": 0.15, "magnetic_order": "ferromagnetic", "kind_of_order_is_decided_in_this_method": false}, "notes_on_the_results": {"notes": ["Both edges belong to the majority spin.", "The remaining notes are on the crystal's structure and ground state.", "The ground state's moments on plutonium are the spins alone, without the orbital moments that spin–orbit coupling brings. The real moments on plutonium, and their order, may be quite different, or they may vanish.", "The magnetic order is undecided, since the states that were compared may fill their orbitals differently."]}, "run_times": {"this_property": ["HSE06 single point with band energies, 3 runs (14 atoms, 32 k-points, spin-polarised): from 8.2 min to 19 min (both of those: bands at 2 k-points) on 16 vCPUs (Intel Xeon), summing to 38 min.", "PBEsol+U single point, 2 runs (14 atoms, 16 k-points, spin-polarised): 16 to 43 s each on 4 vCPUs (Intel Xeon).", "PBEsol+U search for the lowest filling of the orbitals (14 atoms, 16 k-points, spin-polarised, light settings): 76 s on 4 vCPUs (Intel Xeon).", "Together these used 10 vCPU-hours."]}}